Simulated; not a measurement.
{"formula": "Zr2PtAl3", "space_group": "P6_3/mmc", "property": "Bader charges", "method": {"name": "r²SCAN, with Bader's analysis of the density", "program": "our DFT code", "known_error": "In our tests on over 100 crystals, our DFT code's and VASP's mean charges of an element differed by 0.01 e in the median, and by about 0.3 e at most, in perchlorates, where our DFT code's match a calculation with all the electrons."}, "notes": ["Sites are numbered by element in the order of the structure's list, and are given only where an element's atoms differ by 0.05 e or more.", "A range is over the atoms of one site, which the magnetic order or its distortion makes unlike.", "A Bader charge is not an oxidation state: in a salt it's usually smaller, and in an alloy it also counts how the atoms share the space.", "Our own script averages the atoms' charges, and gives any maximum of the density on a bond between two like atoms of a non-metal or metalloid to those atoms.", "Electrons between the atoms, as in an electride, count as an atom's unless the density has a maximum there.", "The values leave out spin–orbit coupling."], "caution": "The crystal's structure or ground state is in some doubt; see the notes after the results.", "values": {"mean_charges_e": {"Zr": 1.17, "Pt": -3.81, "Al": 0.49}, "charges_of_unlike_sites_e": {"Al": {"from": 0.44, "to": 0.51}}, "mean_basin_volumes_Å3": {"Zr": 16.2, "Pt": 32.1, "Al": 12.9}}, "structure": {"cell": {"a": 5.327, "c": 8.396}, "sites": [["Zr", "4f", "1/3", "2/3", 0.0676], ["Pt", "2a", 0, 0, 0], ["Al", "6h", 0.831, 0.662, 0.25]], "relaxed_in": "r²SCAN", "starting_structure": "a calculated one from the Alexandria database"}, "ground_state": {"method": "r²SCAN", "program": "our DFT code", "energy_above_hull_meV_per_atom": 0, "magnetic_order": "antiferromagnetic"}, "notes_on_the_results": {"notes": ["The remaining notes are on the crystal's structure and ground state.", "DFT often gives a metal weak moments that the real one lacks, so this one's may not be real.", "In its magnetic order, a distortion shifts atoms by up to 0.01 Å, which is averaged out in the structure that is given."]}, "run_times": {"this_property": ["Our DFT code, r²SCAN single point with Bader charges (24 atoms, 300 k-points, spin-polarised): 84 s on 16 vCPUs (AMD EPYC)."]}}